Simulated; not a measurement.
{"formula": "LaNiSi", "space_group": "P-6m2", "property": "orbital make-up of the electronic states", "method": {"name": "r²SCAN, with Löwdin's projections of the states", "program": "our DFT code", "known_error": "In our tests on 61 crystals, our DFT code and VASP agreed within 0.05 eV on a centre and 1 point on a share nine times in ten, but another choice of orbitals often changes a share by 10 to 60% of itself, and typically moves a centre by 0.1 eV, or by 0.3 for an early metal's d and 0.7 for a metal's p."}, "notes": ["Our DFT code projects the states on free atoms' orbitals, made orthogonal by Löwdin's method, and our own script averages over energy, so counts and shares are approximate.", "A shell's centre is the mean energy of the middle 80% of its filled states, over all its element's atoms, and its marks are the means around their 10% and 90% points. Its count includes its share of the bonds, so a formally empty shell has one too.", "Energies are from the Fermi level, and states are counted down to −12 eV, or −17 for La 5d and Si 3p. A shell may have gaps between its marks, so its centre is a mean and needn't be a level. Weight in a distant band can pull a mark far out, and the centre too.", "Densities of states are of both spins, and are converged to about 5%, except beside narrow peaks and in dips. Those at the Fermi level are averaged over about 0.1 eV, so beside a steep edge they take in its tail.", "The rest of the states lies in shells that aren't named, such as most elements' outer s, or in no orbital, as between the atoms. Most metals' empty p shells aren't projected on, so their neighbours' counts and shares take in part of that weight.", "The d shell of La is wide enough to take in part of the neighbours' states, so its weight in the filled states and at the Fermi level can be too high.", "The f shell of La is empty in the free atom, so its count is mixed in from other states, and its weight in the filled states and at the Fermi level depends much on the projection."], "caution": "The crystal's structure or ground state is in some doubt; see the notes after the results.", "values": {"filled_shells": {"La 5d": {"electrons_per_atom": 2.2, "centre_eV": -2.27, "lower_mark_eV": -6.8, "upper_mark_eV": -0.3}, "La 4f": {"electrons_per_atom": 0.2, "centre_eV": -1.45, "lower_mark_eV": -4.1, "upper_mark_eV": -0.2}, "Ni 3d": {"electrons_per_atom": 8.9, "centre_eV": -1.8, "lower_mark_eV": -2.9, "upper_mark_eV": -0.7}, "Si 3p": {"electrons_per_atom": 3.1, "centre_eV": -2.36, "lower_mark_eV": -4.7, "upper_mark_eV": -0.3}}, "states_at_the_fermi_level_per_eV_per_atom": 0.73, "mean_states_per_eV_per_atom_in_ranges_from_the_fermi_level": {"−1.5 to 0 eV": 0.99, "−0.3 to 0 eV": 1.09, "0 to 0.3 eV": 0.47, "0 to 1.5 eV": 0.65}, "shares_at_the_fermi_level_percent": {"Ni 3d": 33, "Si 3p": 31, "La 5d": 25, "La 4f": 4, "the rest": 7}, "states_at_the_fermi_level_per_eV_per_atom_of_its_element": {"La 5d": 0.55, "La 4f": 0.083, "Ni 3d": 0.72, "Si 3p": 0.68}}, "structure": {"cell": {"a": 4.033, "c": 4.385}, "sites": [["La", "1a", 0, 0, 0], ["Ni", "1d", "1/3", "2/3", 0.5], ["Si", "1f", "2/3", "1/3", 0.5]], "relaxed_in": "r²SCAN", "starting_structure": "a calculated one from the Alexandria database"}, "ground_state": {"method": "r²SCAN", "program": "our DFT code", "energy_above_hull_meV_per_atom": 35, "magnetic_order": "none"}, "notes_on_the_results": {"notes": ["Within 1.5 eV of the Fermi level the density of states, per eV and atom and averaged over about 0.1 eV, is highest (1.68) at the lower end of that range. Within 1.5 eV of the Fermi level it is lowest (0.15) at the upper end of that range.", "The remaining notes are on the crystal's structure and ground state.", "The crystal lies 35 meV per atom above another structure of this formula, one from Alexandria in space group P2_13.", "Another structure of this formula, one from the Materials Project in space group I4_1md, lies 9 meV per atom below the crystal."]}, "run_times": {"this_property": ["Our DFT code, r²SCAN single point with density of states (3 atoms, 800 k-points, 5,415-point k-mesh for the density of states): 36 s on 4 vCPUs (Intel Xeon)."]}}